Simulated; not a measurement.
{"formula": "Fe3Ni4Pd", "space_group": "Pmma", "property": "electric field gradients and quadrupole couplings", "method": {"name": "r²SCAN", "program": "our DFT code", "known_error": "In our tests on 74 crystals, none a known magnet or with a U, 83 quadrupole couplings lay typically 10% from the measured ones, but small ones can be far off, and in four salts with nearly degenerate d orbitals Fe's Mössbauer splittings were mostly 1.6 to 3 times too large."}, "notes": ["The gradients are for atoms at rest. Vzz is the tensor's principal value of largest size. A coupling is the size of eQVzz/h, for the isotope's tabulated quadrupole moment Q (Stone, IAEA, INDC(NDS)-0833, 2021). A site's number counts its element's sites in the structure's order.", "The gradient at Pd is what is left of large parts that cancel. In our repeats of gradients over 0.3 × 10²¹ V/m² that passed our other checks, our DFT code's and VASP's sizes differed by over a quarter at 3 of 36 sites of Pd and 12 of 55 of Pt.", "The gradients are those of the magnetic state, whose order, uneven filling of the orbitals or slight distortion can give a site a gradient or an asymmetry that the structure's symmetry forbids. Where it makes a site's atoms differ, the largest is given. An NQR line leaves out the hyperfine field of that order, which would split it.", "The remaining notes are on the crystal's structure and ground state.", "r²SCAN puts the magnetic metals Cr, Fe and Co too low in energy beside many of their compounds, so one that has been made can seem unstable, most of all where that element is among its competing phases.", "r²SCAN can give a metal moments that are too large, or that the real one lacks, and can choose the wrong order."], "caution": "Some of these results are doubtful; see the notes after them.", "values": {"sites": {"Fe1": {"Vzz_1e21_V_per_m2": -3.32, "asymmetry": 0.06}, "Fe2": {"Vzz_1e21_V_per_m2": -2.33, "asymmetry": 0.83}, "Fe3": {"Vzz_1e21_V_per_m2": -2.24, "asymmetry": 0.14}, "Ni1": {"Vzz_1e21_V_per_m2": 2.54, "asymmetry": 0.72, "Vzz_axis": "at 90° to its shortest bond (to Ni)", "isotope": "61Ni", "quadrupole_coupling_size_MHz": 9.95, "highest_NQR_line_MHz": 5.39}, "Ni2": {"Vzz_1e21_V_per_m2": 1.01, "asymmetry": 0.55, "Vzz_axis": "at 78° to its shortest bond (to Fe)", "isotope": "61Ni", "quadrupole_coupling_size_MHz": 3.97, "highest_NQR_line_MHz": 2.08}, "Pd": {"Vzz_1e21_V_per_m2": -2.75, "asymmetry": 0.47, "isotope": "105Pd", "quadrupole_coupling_size_MHz": 43.9, "highest_NQR_line_MHz": 12.7}}}, "structure": {"cell": {"a": 8.28, "b": 5.124, "c": 4.389}, "sites": [["Fe", "2a", 0, 0, 0], ["Fe", "2e", 0.25, 0, 0.3359], ["Fe", "2f", 0.25, 0.5, 0.3433], ["Ni", "4h", 0, 0.2413, 0.5], ["Ni", "4k", 0.25, 0.249, 0.8285], ["Pd", "2b", 0, 0.5, 0]], "relaxed_in": "r²SCAN", "starting_structure": "a calculated one from the Alexandria database"}, "ground_state": {"method": "r²SCAN", "program": "our DFT code", "energy_above_hull_meV_per_atom": 57, "magnetic_order": "ferromagnetic"}, "notes_on_the_results": {"notes": ["By Löwdin's projections, Ni1's d orbitals hold 8.83 electrons, and dxy + dx²−y² − (dxz + dyz)/2 − dz² is +0.07, with z along the axis of Vzz; Ni2's d orbitals hold 8.81 electrons, and dxy + dx²−y² − (dxz + dyz)/2 − dz² is +0.02, with z along the axis of Vzz. These counts move charge from anions to cations, so they compare only between sites with like neighbours, and to about 0.03 electron. A positive imbalance makes Vzz more positive, but uneven p orbitals, which aren't counted, often outweigh it.", "The gradient at Ni1 and Ni2 is less sure than the known error says. In our repeats of gradients over 0.3 × 10²¹ V/m² that passed our other checks, our DFT code's and VASP's sizes differed by over a quarter at 17 of 48 sites of Ni and 12 of 44 of Ir, against 4% of all others.", "At Fe1, Fe2, Fe3 and Pd, a coarser mesh of k-points may change the gradient by up to a quarter, or by 0.04 × 10²¹ V/m² where it is small.", "Where the asymmetry is near 1, Vzz's sign and axis say little."]}, "run_times": {"this_property": ["Our DFT code, r²SCAN single point with electric field gradients, 2 runs (16 atoms, spin-polarised): 2.3 min (448 k-points) and 3.6 min (1,056 k-points) on 16 vCPUs (Intel Xeon).", "Our DFT code, r²SCAN single point (16 atoms, 448 k-points, spin-polarised): 2.0 min on 16 vCPUs (Intel Xeon).", "Together these used 2.1 vCPU-hours."]}}